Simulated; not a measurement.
{"subject": "Diffusion of one Ru adatom on Cu(111) with Ir in a quarter of its top layer", "series": ["Adatoms on Cu(111) with Ir in a quarter of its top layer, in which the adatom changes", "Ru adatoms on Cu(111), with a solute in a quarter of its top layer, in which the solute changes"], "substrate": "The cell has Cu₆₀Ir₄ and one adatom, in 10.07 × 10.07 Å at 60°, and is 21.7 Å high. It was cut from the fcc crystal (a = 3.561 Å in r²SCAN+rVV10), with close-packed rows along x, and its lowest 32 atoms are held. The added element's arrangement is a chosen model, p(2×2), and wasn't compared with others, such as mixed, clustered or misfitted ones. The clean slab was relaxed in each semilocal method, also from one random shake, which found nothing lower by over 0.02 eV. No other reconstruction was tried, whatever the real face does.", "method": {"r²SCAN+rVV10": "Plane-wave PAW in the DFT code, with a cutoff of 570 eV (the middle of a smooth one), 3 × 3 k-points centred on Γ, Gaussian smearing of 0.15 eV extrapolated to zero, and a dipole correction. Spin is collinear, with a free moment. Each site and saddle is converged to 0.03 eV/Å on DFT's own forces, and each saddle's DFT curvature along its path is negative or nearly zero, unless a doubt says otherwise. Forces had an SCF tolerance of 1e-6 eV an atom, which is looser than the default. Each energy had the default, and the program's search for lower electronic states.", "PBEsol": "Converged in the same way at its own lattice constant (+0.1%), with a cutoff of 420 eV. Its points began at r²SCAN+rVV10's, and it had no search of its own for other sites or paths.", "RPBE": "Converged in the same way at its own lattice constant (+3.2%), with a cutoff of 420 eV. Its points began at r²SCAN+rVV10's, and it had no search of its own for other sites or paths.", "search": "The learned potential PET-MAD-S v1.6.0 and then PET-OMat-S v1.0.0, corrected to this case's 34 r²SCAN+rVV10 points, proposed the structures. From 10 unlike places it found 2 sites and traced 4 paths between sites, and 6 exchanges with one surface atom, of which DFT followed the lowest if it came within about 0.6 eV of the hops. Every energy here is DFT's, but which sites a saddle joins, and the stability of each point in other directions, rest on that corrected potential.", "left_out": "The energies have no zero-point or thermal part, and no spin–orbit coupling. The cell is neutral, and the surface has no defects but those named."}, "known_errors": ["No measurement on a strained, capped, alloyed or partly covered metal was compared. Against 87 measured barriers on flat faces, mostly of metals, r²SCAN+rVV10's median error is 26% (0.08 eV), more often too high than too low, which misses our mark of 20%. Between cases that share an adatom or a substrate and differ by over 0.1 eV, it has the right order in 169 of 186 pairs, with a mean error of 47% of the mean difference. The measurements have errors too, and those of different laboratories sometimes differ severalfold. On the 67 that all three have, the median errors are 25% in r²SCAN+rVV10, 26% in PBEsol and 19% in RPBE.", "Against 26 measured adsorption energies of metal atoms, nearly all on metals, r²SCAN+rVV10's median error is 26% (0.53 eV; always guessing the measured median gives 15%), and it binds too strongly in 21. That misses our mark of 10%.", "A harder search from other starts, begun on another potential, was made for 24 random cases of this sort. It changed none of 31 barriers by over 0.03 eV, and 2 more had a value in only one of the searches. Rearranged structures are only met by chance, and it met one over 0.1 eV below the usual search's lowest in 1 of those cases. In one its lowest site was 1.6 eV (20%) higher.", "In 15 random cases on flat metals, two more layers with a finer k-mesh and more vacuum changed barriers by a mean of 0.01 eV (2% of their mean size) and at most 0.03 eV, and adsorption energies by a mean of 0.04 eV (1% or less of their mean size) and at most 0.14 eV. In 1 case the larger cell gave no barrier. In one more the two cells' lowest sites were unlike structures, 2.8 eV apart.", "In 11 random cases on flat metals, a wider cell changed barriers by a mean of 0.01 eV (3% of their mean size) and at most 0.07 eV, and adsorption energies by a mean of 0.04 eV (1% of their mean size) and at most 0.11 eV. In one more the two cells' lowest sites were unlike structures, 1.1 eV apart."], "meanings": "An adsorption energy is from the clean slab and the free atom, and is negative where the atom binds. A barrier for hopping is the highest saddle on the lowest route that was found from the adatom's lowest site to a copy of it, less that site's energy. A structure counts as rearranged, and not as a site, if an atom of the slab has left its place, or if the adatom lies over 2 Å below where it would touch the slab from above (by covalent radii). In an exchange the adatom takes a surface atom's place, and that atom becomes the adatom. Its barrier also counts from the lowest site.", "energies_eV": {"barrier for hopping, in the easiest direction": {"r²SCAN+rVV10": 0.623, "PBEsol": 0.39, "RPBE": 0.624}, "barrier for exchange with a surface atom": {"r²SCAN+rVV10": 1.156, "PBEsol": 0.97, "RPBE": 0.869}, "adsorption energy": {"r²SCAN+rVV10": -4.129, "PBEsol": -4.649, "RPBE": -3.498}, "energy after an exchange, from the adatom's lowest site": {"r²SCAN+rVV10": -1.067}}, "agreement_between_methods": ["The barrier for hopping spans 0.234 eV among these 3 methods, or 43% of their mean size.", "The adsorption energy spans 1.151 eV among these 3 methods, or 28% of their mean size.", "Of the easiest hop and exchange, the easiest hop is lower in r²SCAN+rVV10, PBEsol and RPBE.", "They agree on the sign of each energy that more than one of them gives."], "rates_per_second": {"about": "At 25, 100, 250 and 400 °C, for crossing one copy of that saddle from the site that its barrier counts from, by transition-state theory with no tunnelling or recrossing. Every method takes r²SCAN+rVV10's prefactors, which treat the adatom alone, on a held slab, as a quantum harmonic oscillator. The prefactors haven't been checked against measurements, and an error of 0.1 eV in a barrier changes a rate 49-fold at 25 °C and 5.6-fold at 400 °C.", "hopping, in the easiest direction": {"prefactor": "1.9e12, 1.9e12, 1.9e12, 1.9e12 (from vibrations of 2.1, 2.9 and 6.0 THz at the site, and 3.3 and 5.7 THz across the saddle)", "r²SCAN+rVV10": "5.7e1, 7.4e3, 1.9e6, 4.1e7", "PBEsol": "4.9e5, 1.0e7, 3.3e8, 2.3e9", "RPBE": "5.4e1, 7.2e3, 1.9e6, 4.1e7", "fastest_over_slowest": "9.0e3, 1.4e3, 1.8e2, 56"}, "exchange with a surface atom": {"prefactor": "1.9e12, 1.9e12, 1.9e12, 1.9e12 (assumed to be that for hopping in the easiest direction, so these rates may be tenfold off or more)", "r²SCAN+rVV10": "5.5e-8, 4.7e-4, 1.4e1, 4.2e3", "PBEsol": "7.7e-5, 1.5e-1, 8.7e2, 1.0e5", "RPBE": "3.9e-3, 3.5e0, 8.1e3, 6.0e5", "fastest_over_slowest": "7.1e4, 7.5e3, 5.8e2, 1.4e2"}}, "routes_in_r²SCAN+rVV10": {"barrier for hopping, in the easiest direction": "Routes of this height span the whole plane. On the corrected potential one of them has 3 moves, of 1.3, 2.8 and 1.3 Å, and advances by (2.5, -4.4) Å.", "barrier for exchange with a surface atom": "On the corrected potential the Cu atom that is pushed out ends 3.0 Å from where the adatom was."}, "sites_and_saddles_in_r²SCAN+rVV10": {"lowest site": {"place": "an hcp hollow (above an atom of the second layer)", "nearest_neighbours_A": "1 Ir at 2.36, 2 Cu at 2.49", "height_over_the_clean_slab's_outermost_atom_A": 1.89, "most_displaced_atom_of_the_slab": "Cu, by 0.07 Å", "adatom's_Bader_charge_e": 0.22, "adatom's_Hirshfeld_moment_muB": 2.59, "cell's_moment_muB": 3.45, "change_in_the_work_function_eV": -0.75, "atoms_around_the_adatom_A": "Ru 0.00 0.00 0.00; Ir 1.16 0.66 -1.95; Cu -1.44 0.67 -1.91; Cu -0.13 -1.59 -1.91; Cu -0.13 2.84 -1.87; Cu 2.40 -1.54 -1.87; Cu -2.63 -1.53 -1.86; Cu -0.13 -0.08 -4.02; Cu 2.39 2.84 -1.91; Cu 3.66 0.64 -1.91"}, "saddle of the hop": {"energy_over_the_lowest_site_eV": 0.623, "nearest_neighbours_A": "1 Cu at 2.28, 1 Cu at 2.52, 1 Cu at 2.53, 1 Ir at 2.78, 1 Ir at 2.82", "height_over_the_clean_slab's_outermost_atom_A": 1.45, "most_displaced_atom_of_the_slab": "Cu, by 0.75 Å", "adatom's_Bader_charge_e": 0.2, "adatom's_Hirshfeld_moment_muB": 2.3, "cell's_moment_muB": 3.02, "change_in_the_work_function_eV": -0.47, "adatom's_rough_share_of_the_motion_along_the_path": 0.82, "atoms_around_the_adatom_A": "Ru 0.00 0.00 0.00; Cu 0.97 0.58 -1.98; Cu -0.84 -1.91 -1.41; Cu -2.08 0.25 -1.41; Ir 1.66 -1.73 -1.42; Ir -0.68 2.33 -1.42; Cu 3.18 0.33 -1.29; Cu 1.86 2.62 -1.29; Cu -0.73 -0.40 -3.55; Ir -3.35 -1.92 -1.57; Cu 1.85 -0.52 -3.71; Cu 0.45 1.89 -3.71"}, "saddle of the exchange": {"energy_over_the_lowest_site_eV": 1.156, "nearest_neighbours_A": "1 Cu at 2.33, 1 Ir at 2.34, 1 Cu at 2.42", "height_over_the_clean_slab's_outermost_atom_A": 1.55, "most_displaced_atom_of_the_slab": "Cu, by 2.01 Å, with its neighbours 1 Cu at 2.32, 1 Ru at 2.33, 1 Ir at 2.38 Å", "adatom's_Bader_charge_e": 0.14, "adatom's_Hirshfeld_moment_muB": 2.1, "cell's_moment_muB": 2.63, "change_in_the_work_function_eV": -0.52, "adatom's_rough_share_of_the_motion_along_the_path": 0.46, "atoms_around_the_adatom_A": "Ru 0.00 0.00 0.00; Cu 0.13 -2.33 0.03; Ir 1.30 1.06 -1.63; Cu -1.27 1.18 -1.69; Cu -2.28 -1.06 -1.40; Cu 2.47 -1.16 -1.43; Cu 0.07 3.29 -1.57; Cu 0.04 0.33 -3.69; Ir -1.21 -3.32 -1.67; Cu 1.34 -3.39 -1.65"}, "end of the exchange": {"energy_over_the_lowest_site_eV": -1.067, "nearest_neighbours_A": "1 Ir at 2.43, 1 Cu at 2.46, 1 Cu at 2.52, 1 Cu at 2.54, 1 Ir at 2.54, 1 Cu at 2.56, 1 Cu at 2.57, 2 Cu at 2.58, 1 Cu at 2.62", "height_over_the_clean_slab's_outermost_atom_A": -0.03, "most_displaced_atom_of_the_slab": "Cu, by 2.41 Å, with its neighbours 1 Ir at 2.43, 1 Cu at 2.43, 1 Ru at 2.46 Å", "place": "in the place of the atom that it pushed out", "adatom's_Bader_charge_e": -0.03, "adatom's_Hirshfeld_moment_muB": 0.0, "change_in_the_work_function_eV": -0.51, "atoms_around_the_adatom_A": "Ru 0.00 0.00 0.00; Ir 1.24 2.09 -0.04; Cu -0.01 -1.52 1.94; Cu -1.31 2.16 0.07; Cu -2.54 -0.02 0.10; Ir -1.26 -2.21 -0.03; Cu 0.00 1.41 -2.14; Cu 2.57 -0.08 0.07; Cu -1.25 -0.77 -2.12; Cu 1.29 -0.79 -2.10; Cu 1.32 -2.26 0.04; Cu -2.50 1.39 -2.09; Cu 2.55 1.39 -2.10; Cu 0.02 -2.98 -2.10"}, "other site 1": {"energy_over_the_lowest_site_eV": 0.024, "place": "an fcc hollow (above no atom of the second layer)", "nearest_neighbours_A": "1 Ir at 2.36, 1 Cu at 2.49, 1 Cu at 2.50", "height_over_the_clean_slab's_outermost_atom_A": 1.89, "most_displaced_atom_of_the_slab": "Cu, by 0.07 Å", "adatom's_Bader_charge_e": 0.22, "adatom's_Hirshfeld_moment_muB": 2.61, "cell's_moment_muB": 3.46, "change_in_the_work_function_eV": -0.75, "atoms_around_the_adatom_A": "Ru 0.00 0.00 0.00; Ir 1.14 -0.67 -1.96; Cu -0.14 1.58 -1.92; Cu -1.45 -0.69 -1.91; Cu 2.37 1.53 -1.85; Cu -0.15 -2.84 -1.86; Cu -2.66 1.53 -1.86; Cu 3.64 -0.67 -1.91; Cu 2.39 -2.84 -1.91"}}, "clean_surface": {"work_function_eV": {"r²SCAN+rVV10": 5.21, "PBEsol": 5.24, "RPBE": 4.9}, "top_layer's_d_band_centre_from_the_Fermi_level_eV": {"r²SCAN+rVV10": {"Cu": -2.46, "Ir": -1.74}}}, "free_atom": {"moment_muB": {"r²SCAN+rVV10": 4.0, "PBEsol": 4.0, "RPBE": 4.0}}, "run_times": ["r²SCAN+rVV10 relaxation of a bulk metal in the DFT code (1 atoms): 8 s on 8 vCPUs (AMD EPYC).", "r²SCAN+rVV10 relaxation of a clean slab (64 atoms): 462 s on 16 vCPUs (AMD EPYC).", "search for sites and paths on the learned potential PET-MAD-S v1.6.0 (65 atoms): 302 s on 8 vCPUs (Intel Xeon).", "r²SCAN+rVV10 single points that steer the search in the DFT code, 9 runs (65 atoms): 168 to 736 s each on 16 vCPUs (AMD EPYC, AMD EPYC 9755, Intel Xeon).", "search for sites and paths on the learned potential PET-OMat-S v1.0.0, corrected to the DFT points so far, 5 runs (65 atoms): 100 to 301 s each on 8 vCPUs (AMD EPYC, Intel Xeon).", "r²SCAN+rVV10 points that settle a minimum, and its search for lower states, in the DFT code, 4 runs (65 atoms): 753 to 1,278 s each on 16 vCPUs (AMD EPYC, Intel Xeon 6975P-C).", "r²SCAN+rVV10 points that settle a saddle, and its search for lower states, in the DFT code, 3 runs (65 atoms): 564 to 970 s each on 16 vCPUs (AMD EPYC, Intel Xeon, Intel Xeon 6975P-C).", "r²SCAN+rVV10 single point of a clean slab, with the search for lower states, in the DFT code (64 atoms): 494 s on 16 vCPUs (AMD EPYC).", "r²SCAN+rVV10 states of a free atom in the DFT code (1 atoms): 60 s on 8 vCPUs (AMD EPYC).", "r²SCAN+rVV10 single points for the adatom's vibrations in the DFT code, 2 runs (65 atoms): 979 to 1,084 s each on 16 vCPUs (AMD EPYC 9755).", "PBEsol relaxation of a bulk metal in the DFT code (1 atoms): 7 s on 8 vCPUs (AMD EPYC).", "PBEsol relaxation of a clean slab, 2 runs (64 atoms): 34 to 164 s each on 16 vCPUs (AMD EPYC).", "PBEsol single point of a clean slab, with the search for lower states, in the DFT code (64 atoms): 158 s on 16 vCPUs (AMD EPYC).", "PBEsol states of a free atom in the DFT code (1 atoms): 14 s on 8 vCPUs (AMD EPYC).", "PBEsol points that settle a minimum, and its search for lower states, in the DFT code, 2 runs (65 atoms): 371 to 518 s each on 16 vCPUs (AMD EPYC 9755, Intel Xeon 6975P-C).", "PBEsol points that settle a saddle, and its search for lower states, in the DFT code, 2 runs (65 atoms): 456 to 530 s each on 16 vCPUs (AMD EPYC 9755, Intel Xeon 6975P-C).", "RPBE relaxation of a bulk metal in the DFT code (1 atoms): 6 s on 8 vCPUs (AMD EPYC).", "RPBE relaxation of a clean slab, 2 runs (64 atoms): 25 to 232 s each on 16 vCPUs (AMD EPYC, Intel Xeon).", "RPBE single point of a clean slab, with the search for lower states, in the DFT code (64 atoms): 198 s on 16 vCPUs (AMD EPYC).", "RPBE states of a free atom in the DFT code (1 atoms): 16 s on 8 vCPUs (AMD EPYC).", "RPBE points that settle a minimum, and its search for lower states, in the DFT code, 2 runs (65 atoms): 313 to 491 s each on 16 vCPUs (AMD EPYC, Intel Xeon).", "RPBE points that settle a saddle, and its search for lower states, in the DFT code, 2 runs (65 atoms): 342 to 575 s each on 16 vCPUs (AMD EPYC, Intel Xeon 6975P-C)."]}